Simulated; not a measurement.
{"title": "Electromigration barriers: the Al adatom on Al3Ti(001)", "crystal": {"formula": "Al3Ti", "structure": "D022", "space group": "I4/mmm (139)", "r²SCAN conventional cell's edges in Å, and its angles": [3.825, 3.825, 8.561, 90.0, 90.0, 90.0]}, "face": "An ideal cut, bare and relaxed, with no search for a reconstruction or segregation. It has Al outermost. Of this plane's 2 ideal cuts it's the lowest in r²SCAN, at the exact composition. Those cuts are all between whole layers. A face with only part of its top layer wasn't among them, and can be lower.", "method": "Plane-wave PAW DFT, in a periodic slab of 80 atoms, 8.4 Å thick, with its lowest layers held, about 15 Å of vacuum and a dipole correction, at the perfect crystal's lattice at 0 K, with no spin–orbit coupling or zero-point energy. The learned potential PET-MAD proposed the starting structures, and gives none of the values. Structures and vibrations are r²SCAN's, without spin, with 0.25 eV of Gaussian smearing and k-points about 0.21 Å⁻¹ apart. Energies are single points on an interpolated mesh that is twice as fine, extrapolated from 0.15 eV of smearing to none, each with a search for lower electronic and magnetic states at 0.29 Å⁻¹. PBEsol and RPBE take those structures, scaled to their own volumes of the crystal. The smooth cutoff's middle is 360 eV in r²SCAN and 360 eV in the others. The vibrations of form 2 and the saddle of hop 2 were run separately, in 3 minutes on an H100, and aren't among its listed runs.", "lab_check": "This method missed its lab check. The main method differed from 11 measured barriers of a metal's own adatom, on faces of Al, Cu, Ir, Rh and W, by 22% on average (9 too high), and gave no value for 1 more. Our limit for passing is 20%. Vacancies, formation energies and compounds' faces are unchecked.", "our_tests": "In r²SCAN, on pure metals, larger slabs moved 47 defects' easiest barriers on average by 5% of their mean size (0.29 eV at most, and 8 by over 10%), their formation energies by 10% (0.22 eV, and 22), and 39 activation energies by 4% (0.28 eV, and 7). Denser k-points moved barriers and activation energies by under 1% on average, and δD's prefactor by up to twofold. Compounds' faces weren't tested so. A search can miss a lower form or route. ", "about": "As this defect travels it carries 1 Al atom with it. A migration barrier is the highest saddle of the lowest route found on which the defect advances without end, over the lowest form that has the same atoms, which needn't lie on that route. How much it carries depends on its number too, so the activation energy adds its formation energy, with atoms taken from or given to the bulk. That is an effective energy at 300 °C, with the chemical potentials that the bulk's single defects set at the exact composition. δD is its number per area in equilibrium, with its vibrations' entropy, times its diffusion coefficient and an atom's volume, on a terrace with no steps or thermal expansion. Neither δD nor the activation energy is given where it forms for under 0.15 eV in this slab, since a face with so cheap a defect wouldn't stay as it was cut. Rates are from classical harmonic transition-state theory, with the forms in equilibrium with each other, and are poor for barriers under about 0.15 eV. All methods use r²SCAN's vibrations of all the free atoms, in which any mode under 1.0 THz counts as that, but for a saddle's unstable one. Diffusion is that of a walk on the listed hops. A hop with no prefactor of its own takes that of r²SCAN's limiting one, and a form with no vibrations of its own takes the entropy of r²SCAN's lowest. The walk's count of parallel paths can be threefold off. The temperatures stand for a working chip, an accelerated test and the hottest step in making its wiring, at zero pressure. The current's force isn't calculated here. Lengths are in Å, volumes in Å³, charges in e and moments in μB. Bader charges are rough, and are left out where the program found their basins unstable.", "search": {"about": "The potential tried the extra atom's hops, alone and in exchange with a neighbour. The defect could have at most two further misplaced atoms or empty sites, within about 5 Å, and no deeper than 1.6 Å. It sought no saddle over 7 eV. r²SCAN screened the likely hops by single points, and refined the lowest routes by climbing-image elastic bands.", "on the potential": {"forms": 2, "elastic bands": 11}, "in r²SCAN": {"single points": 7, "relaxations": 2, "elastic bands": 2}}, "effective formation energy of its lowest form, eV": {"PBEsol": 0.6}, "supercell": [[7.6493, -7.6493, 0.0], [7.6493, 7.6493, 0.0], [0.0, 0.0, 24.0]], "top layers of the clean face, in r²SCAN": {"Al": {"mean Bader charge": -0.18}}, "forms, with energies over each method's lowest": [{"form": 1, "energy, eV": {"r²SCAN": 0.0, "PBEsol": 0.02, "RPBE": 0.04}, "in r²SCAN": {"parts": [{"part": "Al adatom", "height over the top": 1.83, "straight beneath": "Al, 3.7 down", "neighbours": {"Al": "4 at 2.60"}, "moment": 0.43}], "structure": {"elements, in order": "Al24Ti8Al41Ti8", "positions": [[1.9123, 0.0, 6.5], [7.6493, -5.737, 6.5], [0.0, 0.0, 8.6404], [5.737, -3.8247, 6.5], [3.8247, -1.9123, 6.5], [3.8247, -3.8247, 8.6404], [5.737, 0.0, 6.5], [3.8247, 1.9123, 6.5], [3.8247, 0.0, 8.6404], [5.737, 3.8247, 6.5], [11.474, -1.9123, 6.5], [3.8247, 3.8247, 8.6404], [9.5616, -3.8247, 6.5], [7.6493, -1.9123, 6.5], [7.6493, -3.8247, 8.6404], [9.5616, 0.0, 6.5], [7.6493, 1.9123, 6.5], [7.6493, 0.0, 8.6404], [9.5616, 3.8247, 6.5], [7.6493, 5.737, 6.5], [7.6493, 3.8247, 8.6404], [13.3863, 0.0, 6.5], [11.474, 1.9123, 6.5], [11.474, 0.0, 8.6404], [1.9123, 1.9123, 8.6404], [5.737, -1.9123, 8.6404], [5.737, 1.9123, 8.6404], [5.737, 5.737, 8.6404], [9.5616, -1.9123, 8.6404], [9.5616, 1.9123, 8.6404], [1.9123, -1.9123, 8.6404], [5.737, -5.737, 8.6404], [7.6564, -5.7368, 10.7812], [1.9124, 0.007, 10.7809], [1.9125, 1.9123, 13.028], [1.9127, -0.0535, 15.0496], [7.5959, -5.7379, 15.052], [3.8238, -1.9113, 10.7593], [5.7384, -3.8256, 10.7595], [5.7372, -1.9124, 12.8277], [5.7332, -3.8098, 14.9015], [3.8403, -1.9165, 14.9008], [3.8176, 1.9125, 10.7812], [5.7358, 0.0011, 10.7591], [5.7315, 1.9126, 12.8476], [5.7414, -0.0149, 14.9006], [3.8778, 1.9116, 15.0515], [11.473, -1.9133, 10.7595], [5.7357, 3.8238, 10.7594], [5.737, 5.7371, 12.8276], [5.7413, 3.8394, 14.9009], [11.4896, -1.9081, 14.9012], [7.6504, -1.9134, 10.7595], [9.5617, -3.8315, 10.7815], [9.5617, -1.9177, 12.8476], [9.5618, -3.77, 15.0528], [7.6336, -1.9077, 14.9011], [7.6494, 1.9125, 10.7616], [9.5617, 0.0001, 10.7617], [9.5617, 1.9126, 12.8556], [9.562, -0.0092, 14.9305], [7.6399, 1.9123, 14.9319], [7.6503, 5.7382, 10.7593], [9.5617, 3.8248, 10.7617], [1.9125, -1.9065, 12.847], [9.5615, 3.8346, 14.9316], [7.6338, 5.7332, 14.9008], [11.474, 1.9125, 10.7616], [13.3875, 0.0011, 10.7592], [5.7426, -5.7368, 12.8478], [13.3817, -0.0152, 14.901], [11.4836, 1.9127, 14.9318], [1.912, 1.9119, 16.7509], [-0.002, -0.0017, 12.922], [3.8228, -3.8264, 12.9024], [3.8268, -0.0017, 12.9219], [3.8266, 3.8267, 12.9226], [7.6476, -3.8226, 12.9228], [7.6512, 0.0023, 12.9023], [7.6514, 3.8229, 12.9025], [11.4722, 0.0022, 12.9022]]}}}, {"form": 2, "energy, eV": {"r²SCAN": 0.06, "PBEsol": 0.0, "RPBE": 0.0}, "in r²SCAN": {"parts": [{"part": "Al adatom", "height over the top": 1.83, "straight beneath": "Ti, 3.8 down", "neighbours": {"Al": "4 at 2.62"}}], "its vibrations' entropy over form 1's, in k": 0.9, "its share of these defects at 300 °C": 0.41}}], "hops, with energies likewise": [{"hop": 1, "from form": 1, "to form": 1, "moves": ["Al goes 2.52 Å, from Al's site to off the sites", "Al goes 2.52 Å, from off the sites to Al's site"], "saddle, eV": {"r²SCAN": 0.76, "PBEsol": 0.76, "RPBE": 0.63}, "r²SCAN Vineyard prefactor from form 1, THz": 4.8}, {"hop": 2, "from form": 1, "to form": 2, "moves": ["Al goes 2.7 Å"], "saddle, eV": {"r²SCAN": 0.84, "PBEsol": 0.7, "RPBE": 0.68}, "r²SCAN Vineyard prefactor from form 1, THz": 22.0}], "directions": {"in any direction": {"the hops in one period of r²SCAN's route, each in some orientation and sense": [1], "limiting hop": {"r²SCAN": 1, "PBEsol": 2, "RPBE": 1}, "migration barrier, eV": {"r²SCAN": 0.76, "PBEsol": 0.7, "RPBE": 0.63, "spread": "0.13 eV, or 19% of their mean size"}, "activation energy, with its formation, eV": {"r²SCAN": 1.23, "PBEsol": 1.29, "RPBE": 1.02, "spread": "0.27 eV, or 23% of their mean size"}, "rates": {"r²SCAN unstable mode, i THz": 1.4, "r²SCAN Vineyard prefactor from form 1, in the fixed cell, THz": 4.8, "prefactor in a method with another limiting hop or lowest form, from r²SCAN's vibrations of those, as used, THz": {"PBEsol": 8.8, "RPBE": 2.0}, "log10 of the passages over one such saddle each way, per second, over the number of defects in the lowest form": {"100 °C": {"r²SCAN": 2.4, "PBEsol": 3.5, "RPBE": 3.8, "spread": 1.4}, "300 °C": {"r²SCAN": 6.0, "PBEsol": 6.8, "RPBE": 6.8, "spread": 0.8}, "400 °C": {"r²SCAN": 7.0, "PBEsol": 7.7, "RPBE": 7.6, "spread": 0.7}}}, "log10 of the defect's own diffusion coefficient at 300 °C, in cm²/s": {"r²SCAN": -8.8, "PBEsol": -8.1, "RPBE": -7.8}, "log10 of δD, in cm³/s": {"100 °C": {"r²SCAN": -26.5, "PBEsol": -26.9, "RPBE": -23.6, "spread": 3.3}, "300 °C": {"r²SCAN": -20.6, "PBEsol": -20.8, "RPBE": -18.7, "spread": 2.1}, "400 °C": {"r²SCAN": -19.0, "PBEsol": -19.1, "RPBE": -17.3, "spread": 1.8}}, "limiting saddle, in r²SCAN": {"moving atoms": [{"element": "Al", "off the straight line": 0.07, "neighbours": {"Al": "3 at 2.53, 1 at 2.82"}}, {"element": "Al", "off the straight line": 0.07, "neighbours": {"Al": "3 at 2.53, 1 at 2.82"}}], "structure": {"elements, in order": "Al24Ti8Al41Ti8", "positions": [[1.9123, 0.0, 6.5], [7.6493, -5.737, 6.5], [0.0, 0.0, 8.6404], [5.737, -3.8247, 6.5], [3.8247, -1.9123, 6.5], [3.8247, -3.8247, 8.6404], [5.737, 0.0, 6.5], [3.8247, 1.9123, 6.5], [3.8247, 0.0, 8.6404], [5.737, 3.8247, 6.5], [11.474, -1.9123, 6.5], [3.8247, 3.8247, 8.6404], [9.5616, -3.8247, 6.5], [7.6493, -1.9123, 6.5], [7.6493, -3.8247, 8.6404], [9.5616, 0.0, 6.5], [7.6493, 1.9123, 6.5], [7.6493, 0.0, 8.6404], [9.5616, 3.8247, 6.5], [7.6493, 5.737, 6.5], [7.6493, 3.8247, 8.6404], [13.3863, 0.0, 6.5], [11.474, 1.9123, 6.5], [11.474, 0.0, 8.6404], [1.9123, 1.9123, 8.6404], [5.737, -1.9123, 8.6404], [5.737, 1.9123, 8.6404], [5.737, 5.737, 8.6404], [9.5616, -1.9123, 8.6404], [9.5616, 1.9123, 8.6404], [1.9123, -1.9123, 8.6404], [5.737, -5.737, 8.6404], [7.6717, -5.737, 10.7712], [1.9233, 0.0046, 10.7769], [1.9263, 1.9123, 12.9905], [1.8871, -0.1615, 14.9751], [7.6903, -5.7369, 14.9775], [3.8246, -1.9189, 10.7511], [5.7433, -3.8293, 10.7509], [5.7354, -1.9231, 12.816], [5.765, -3.8329, 14.901], [3.8247, -1.9642, 14.8823], [3.8246, 1.9124, 10.7928], [5.726, 0.0046, 10.7769], [5.723, 1.9123, 12.9904], [5.7623, -0.1614, 14.9751], [5.094, 1.9125, 16.2608], [11.474, -1.9057, 10.7511], [5.726, 3.8201, 10.7769], [5.7354, 5.7478, 12.8161], [5.7622, 3.9862, 14.975], [11.474, -1.8603, 14.8825], [7.6493, -1.9123, 10.7531], [9.5727, -3.8292, 10.7769], [9.5633, -1.9015, 12.8161], [9.5365, -3.6632, 14.975], [7.6493, -1.9124, 14.8825], [7.627, 1.9123, 10.7712], [9.5554, 0.0047, 10.7509], [9.5483, 1.9123, 12.8265], [9.5336, 0.0082, 14.9011], [7.6083, 1.9123, 14.9775], [7.6493, 5.7371, 10.7531], [9.5553, 3.82, 10.7509], [1.9139, -1.9231, 12.816], [9.5336, 3.8164, 14.901], [7.6494, 5.737, 14.8825], [11.474, 1.9123, 10.7542], [13.3925, 0.0047, 10.7509], [5.7503, -5.737, 12.8265], [13.4144, 0.0082, 14.9011], [11.4739, 1.9123, 14.9175], [2.555, 1.9123, 16.2611], [0.0084, 0.0016, 12.8958], [3.8247, -3.845, 12.8971], [3.8246, 0.0011, 12.9591], [3.8247, 3.8237, 12.9591], [7.6578, -3.8262, 12.8958], [7.6409, 0.0015, 12.8958], [7.6409, 3.8232, 12.8959], [11.474, 0.0204, 12.897]]}}}}, "for reference, copper's adatom on (111), calculated alike": {"migration barrier, eV": {"r²SCAN": 0.05, "PBEsol": 0.05, "RPBE": 0.05}, "activation energy, with its formation, eV": {"r²SCAN": 0.94, "PBEsol": 0.99, "RPBE": 0.75}}, "doubts": ["Some of these results are doubtful; see the notes after them."], "notes_on_the_results": {"doubts": ["The search found other magnetic states, lower by up to 0.05 eV in r²SCAN. Their energies are used, but their structures weren't relaxed again. r²SCAN tends to overstate metals' magnetism."]}, "run_times": ["r²SCAN relaxation of the crystal, and its stresses in each functional, in the DFT code (4 atoms): 47 s on 16 vCPUs (AMD EPYC).", "r²SCAN relaxation of the clean face in the DFT code (10 atoms): 7 s on 16 vCPUs (AMD EPYC).", "r²SCAN relaxation, 3 runs (80 to 81 atoms): 32 to 47 s each on 16 vCPUs (AMD EPYC, Intel Xeon).", "r²SCAN single point, with a search for lower electronic states, in the DFT code, 2 runs (80 to 81 atoms): 21 to 24 s each on one H100.", "PBEsol single point, with a search for lower electronic states, in the DFT code, 2 runs (80 to 81 atoms): 15 to 16 s each on one H100.", "RPBE single point, with a search for lower electronic states, in the DFT code (80 atoms): 20 s on one H100.", "r²SCAN vibrations in the DFT code (80 atoms): 19 s on one H100.", "search for forms and paths on a learned potential (81 atoms): 189 s on 16 vCPUs (AMD EPYC).", "r²SCAN single points on proposed structures in the DFT code, 2 runs (81 atoms): 10 to 19 s each on one H100.", "r²SCAN climbing-image elastic band in the DFT code, 2 runs (81 atoms): 310 to 433 s each on 16 vCPUs (Intel Xeon, Intel Xeon 6975P-C).", "r²SCAN single point, with a search for lower electronic states, in the DFT code, 3 runs (81 atoms): 525 to 952 s each on 16 vCPUs (Intel Xeon, Intel Xeon 6975P-C).", "PBEsol single point, with a search for lower electronic states, in the DFT code, 3 runs (81 atoms): 83 to 153 s each on 16 vCPUs (AMD EPYC, Intel Xeon).", "RPBE single point, with a search for lower electronic states, in the DFT code, 4 runs (81 atoms): 85 to 126 s each on 16 vCPUs (AMD EPYC, Intel Xeon, Intel Xeon 6975P-C).", "r²SCAN vibrations in the DFT code (81 atoms): 2,426 s on 16 vCPUs (Intel Xeon).", "r²SCAN vibrations, for some of the atoms, in the DFT code, 2 runs (81 atoms): 43 to 51 s each on one H100."]}